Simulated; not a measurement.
{"formula": "Fe2PtO", "space_group": "C2", "property": "orbital make-up of the electronic states", "method": {"name": "r²SCAN, with Löwdin's projections of the states", "program": "our DFT code", "known_error": "In our tests on 61 crystals, our DFT code and VASP agreed within 0.05 eV on a centre and 1 point on a share nine times in ten, but another choice of orbitals often changes a share by 10 to 60% of itself, and typically moves a centre by 0.1 eV, or by 0.3 for an early metal's d and 0.7 for a metal's p."}, "notes": ["Our DFT code projects the states on free atoms' orbitals, made orthogonal by Löwdin's method, and our own script averages over energy, so counts and shares are approximate.", "A shell's centre is the mean energy of the middle 80% of its filled states, over all its element's atoms, and its marks are the means around their 10% and 90% points. Its count includes its share of the bonds, so a formally empty shell has one too.", "What a shell has below the lowest energy that is counted, as in the 2s bands of N, O and F, is left out, so its count can be short.", "Energies are from the Fermi level, and states are counted down to −12 eV. A shell may have gaps between its marks, so its centre is a mean and needn't be a level. Weight in a distant band can pull a mark far out, and the centre too.", "Densities of states are of both spins, and are converged to about 5%, except beside narrow peaks and in dips. Those at the Fermi level are averaged over about 0.1 eV, so beside a steep edge they take in its tail.", "The rest of the states lies in shells that aren't named, such as most elements' outer s, or in no orbital, as between the atoms. Most metals' empty p shells aren't projected on, so their neighbours' counts and shares take in part of that weight.", "These states are calculated without spin–orbit coupling, which would split Pt 5d.", "The remaining notes are on the crystal's structure and ground state.", "r²SCAN can give a metal moments that are too large, or that the real one lacks, and can choose the wrong order."], "values": {"filled_shells": {"Fe 3d": {"electrons_per_atom": 6.3, "centre_eV": -3.67, "lower_mark_eV": -6.1, "upper_mark_eV": -0.9}, "Pt 5d": {"electrons_per_atom": 9.1, "centre_eV": -3.41, "lower_mark_eV": -5.5, "upper_mark_eV": -1.5}, "O 2p": {"electrons_per_atom": 5.1, "centre_eV": -5.37, "lower_mark_eV": -7.4, "upper_mark_eV": -1.8}}, "states_at_the_fermi_level_per_eV_per_atom": 0.3, "mean_states_per_eV_per_atom_in_ranges_from_the_fermi_level": {"−1.5 to 0 eV": 0.67, "−0.3 to 0 eV": 0.43, "0 to 0.3 eV": 0.34, "0 to 1.5 eV": 0.77}, "shares_at_the_fermi_level_percent": {"Fe 3d": 58, "Pt 5d": 16, "O 2p": 5, "the rest": 20}, "states_at_the_fermi_level_per_eV_per_atom_of_its_element": {"Fe 3d": 0.35, "Pt 5d": 0.19, "O 2p": 0.063}}, "structure": {"cell": {"a": 7.548, "b": 6.978, "c": 5.186, "beta": 127.19}, "sites": [["Fe", "4c", 0.1455, 0, 0.4584], ["Fe", "4c", 0.2275, 0.3484, 0.9194], ["Pt", "2a", 0, 0.5754, 0], ["Pt", "2b", 0, 0.6683, 0.5], ["O", "2a", 0, 0.988, 0], ["O", "2b", 0, 0.224, 0.5]], "relaxed_in": "r²SCAN", "starting_structure": "a calculated one from the Alexandria database"}, "ground_state": {"method": "r²SCAN", "program": "our DFT code", "energy_above_hull_meV_per_atom": 380, "magnetic_order": "ferromagnetic"}, "notes_on_the_results": {"notes": ["Within 1.5 eV of the Fermi level the density of states, per eV and atom and averaged over about 0.1 eV, is highest (1.31) at the upper end of that range. Within 1.5 eV of the Fermi level it is lowest (0.30) at the Fermi level.", "The remaining notes are on the crystal's structure and ground state.", "The crystal's relaxation began in space group I-42d with 8 atoms in the primitive cell, and didn't keep that symmetry."]}, "run_times": {"this_property": ["Our DFT code, r²SCAN single point with density of states (16 atoms, 245 k-points, 1,521-point k-mesh for the density of states, spin-polarised): 5.3 min on 16 vCPUs (AMD EPYC)."]}}